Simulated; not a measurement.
{"series": "The residual resistivity of Al (fcc) with Ge on sites of Al", "what_changes": "their number", "about": "These values are gathered from the members' own records, and the series may have further members that aren't given here. A pair of members is compared in the methods that have both. The methods disagree on it if two put it in opposite orders, each by more than any stated margin, and it's otherwise too close to tell if one is within that margin. Signs are counted likewise. A percentage is null where the mean size is within the margin. Agreement between methods doesn't show that they're right.", "quantities": [{"quantity": "the residual resistivity, in µΩ·cm", "methods_and_checks": ["The Kubo–Greenwood formula on plane-wave DFT in VASP, with our own extrapolation from an added scattering rate η to none, in three random supercells of about 200 sites, with their atoms at rest after relaxations by a learned potential and then PBEsol. The cells' scatter leaves a value unsure by several per cent or more, in all the methods alike, so close members' order is unsure. We didn't calculate whether a crystal would hold so much disorder. We compared about 680 of our results with about 3 defects for each 100 sites, in PBEsol, with the dilute limit by another method and program, which they needn't match exactly. In hosts with ample carriers, about 530 defects with no spin gave a median of 0.99 times that limit, with four fifths between 0.78 and 1.22 times, and all between 0.3 and 2.5. Another 70 weak scatterers, whose limit is under 5 µΩ·cm, gave 0.8 to 2.3 times, and 34 that were run with spin 0.2 to 1.9. In semimetals and other hosts with few carriers, 46 gave 0.1 to 3.3 times. That leaves out the cases that we call unresolved and ten whose guests lay in another place, and no larger amount was compared. The functionals share these errors, so their spread is no bound on them. This method narrowly passed its lab check on crystals. r²SCAN (or PBEsol, for three with moments) was off by a factor of 1.32 on average, where our limit for passing is 1.35, against the measured residual resistivities of 21 crystals with 2 to 26% of vacancies or solutes. It gave 0.6 to 1.3 times the measured value, but 3.5 times for one nitride whose perfect crystal is unstable. It put in the right order all ten pairs that differ only in amount, and whose measured values differ by over 20%. None had interstitials or exchanged atoms, and none was of NiAl, TiN, Ru, Mo, Rh or Ir."], "members": [{"member": "5.8 for each 100 of all its sites", "r²SCAN": 4.2, "PBEsol": 3.7, "LDA": 3.7}, {"member": "12.0 for each 100 of all its sites", "r²SCAN": 7.3, "PBEsol": 6.4, "LDA": 6.3}, {"member": "25.0 for each 100 of all its sites", "r²SCAN": 12.3, "PBEsol": 11.2, "LDA": 11.4}], "agreement": {"margin": 2.0, "all methods": {"on_each_member's_sign": {"agree": 3, "disagree": 0}, "on_each_pair's_order": {"agree": 3, "disagree": 0}}, "PBEsol against r²SCAN": {"on_each_member's_sign": {"agree": 3, "disagree": 0}, "on_each_pair's_order": {"agree": 3, "disagree": 0}, "mean_difference": -0.833, "mean_absolute_difference_as_percent_of_the_mean_size": 10.5, "mean_absolute_difference_in_changes_between_members_as_percent_of_their_mean_size": 7.4}, "LDA against r²SCAN": {"on_each_member's_sign": {"agree": 3, "disagree": 0}, "on_each_pair's_order": {"agree": 3, "disagree": 0}, "mean_difference": -0.8, "mean_absolute_difference_as_percent_of_the_mean_size": 10.1, "mean_absolute_difference_in_changes_between_members_as_percent_of_their_mean_size": 6.2}}}]}